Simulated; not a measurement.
{"formula": "Sn3Sb", "space_group": "C222", "property": "relaxed structure and formation energy", "method": {"name": "r²SCAN+rVV10", "program": "dft"}, "notes": ["A learned potential took the relaxation's first steps, and DFT finished it. No distortion of lower symmetry was looked for, except any that an order of spins or orbitals brings, so the crystal may be unstable against one.", "The values with spin–orbit coupling rest on a further run, with no atom moved. All the others leave it out.", "The hull is built from a list of measured and predicted phases of these elements, in the same method. Most of those were relaxed by a learned potential and then loosely by DFT, which in a few left the potential's cell as it was.", "The states at the Fermi level are averaged over about 0.1 eV.", "A label such as Sn1 counts that element's sites, in the structure's order.", "The formation energy is relative to grey Sn and rhombohedral Sb.", "The relaxed crystal is itself among the listed phases, one from the Materials Project."], "structure": {"cell": {"a": 3.163, "b": 8.358, "c": 8.338}, "sites": [["Sn", "2a", 0, 0, 0], ["Sn", "4k", 0.25, 0.25, 0.2466], ["Sb", "2c", 0.5, 0, 0.5]], "relaxed_in": "r²SCAN+rVV10", "before_relaxation": {"source": "a calculated one from the Alexandria database", "space_group": "C222", "cell": {"a": 3.238, "b": 8.379, "c": 8.436}, "sites": [["Sn", "2a", 0, 0, 0], ["Sn", "4k", 0.25, 0.25, 0.2496], ["Sb", "2c", 0.5, 0, 0.5]]}}, "values": {"formation_energy_eV_per_atom": 0.076, "energy_above_hull_meV_per_atom": 83, "cohesive_energy_eV_per_atom": 3.22, "band_gap_eV": 0.0, "states_at_fermi_level_per_eV_per_atom": 0.52, "unenhanced_sommerfeld_coefficient_mJ_per_K2_per_mol_of_atoms": 1.22, "density_g_per_cm3": 7.2, "volume_Å3_per_atom": 27.55, "magnetic_order": "none", "formation_energy_with_spin_orbit_eV_per_atom": 0.078, "band_gap_with_spin_orbit_eV": 0.0, "states_at_fermi_level_with_spin_orbit_per_eV_per_atom": 0.52, "dimensions_of_bonding": 3, "is_polar": false, "nearest_neighbours_Å": {"Sn–Sn": 3.04, "Sn–Sb": 3.07}, "neighbours": {"Sn1": "6 Sn (4 at 3.04 and 2 at 3.16 Å)", "Sn2": "4 Sn (2 at 3.04 and 2 at 3.16 Å) and 2 Sb at 3.07 Å", "Sb": "4 Sn at 3.07 Å and 2 Sb at 3.16 Å"}, "lowest_mixture_of_other_formulas": [{"formula": "SnSb", "space_group": "C2/m", "share_of_atoms": 0.5, "formation_energy_eV_per_atom": -0.014, "structure_is_by_analogy": true}, {"formula": "Sn", "share_of_atoms": 0.5}], "energy_above_that_mixture_meV_per_atom": 83}, "notes_on_the_results": {"notes": ["Learned potentials relaxed some other structures of this formula and put them higher, and DFT didn't calculate them. The nearest is in space group Pm-3m, and is estimated to lie about 135 meV per atom higher.", "No lower state came from starting with parallel or opposed spins."], "on_the_method": {"known_error": "On compounds with a large volume per atom in our tests, it missed measured formation enthalpies by 0.06 eV per atom and volumes by 1.7% on average. Its competing phases and elements may have used any of our builds. Put on one zero, their energies agreed within 0.13 meV per atom in nine of ten, but about one magnetic run in fifty ended in another state."}}, "run_times": {"relaxation_and_ground_state": ["The learned potential PET-MAD, first guess at the structure, which DFT may not use (4 atoms): 12 s on 4 vCPUs (AMD EPYC).", "r²SCAN+rVV10 single point, 6 runs: from 11 s (4 atoms, 324 k-points, light settings) to 42 s (8 atoms, 162 k-points, spin-polarised, light settings) on 4 vCPUs (Intel Xeon), summing to 2.1 min.", "r²SCAN+rVV10 single point, 3 runs (8 atoms, spin-polarised, light settings): from 9 s to 18 s (both of those: 192 k-points) on 16 vCPUs (Intel Xeon), summing to 36 s.", "r²SCAN+rVV10 relaxation (4 atoms, 384 k-points, 5 steps): 28 s on 4 vCPUs (Intel Xeon).", "r²SCAN+rVV10 relaxation (4 atoms, 1,920 k-points, 5 steps): 24 s on 16 vCPUs (Intel Xeon).", "r²SCAN+rVV10 single point with band energies (4 atoms, 450 k-points, bands at 355 k-points): 8 s on 16 vCPUs (Intel Xeon).", "r²SCAN+rVV10 single point with density of states (4 atoms, 1,500 k-points): 16 s on 16 vCPUs (Intel Xeon).", "r²SCAN+rVV10+SOC single point with density of states (4 atoms, 1,500 k-points): 39 s on 16 vCPUs (Intel Xeon).", "Together these used 44 vCPU-minutes."]}}